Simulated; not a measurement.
{"formula": "PuZrN2Te", "space_group": "P2_1/m", "property": "relaxed structure and formation energy", "method": {"name": "r²SCAN", "program": "dft", "known_error": "On compounds of Pa to Cm in our tests, with or without rVV10, it missed over 50 measured formation enthalpies by 0.07 to 0.08 eV per atom and 147 volumes by 2.2% on average."}, "notes": ["A learned potential took the relaxation's first steps, and DFT finished it. No distortion of lower symmetry was looked for, except any that an order of spins or orbitals brings, so the crystal may be unstable against one.", "The values with spin–orbit coupling rest on a further run, with no atom moved and the spins started along c. All the others leave it out. With Pa to Cm we haven't tested the coupling's effect on the formation energy against measurement, and it can differ much between functionals and between programs.", "The hull is built from a list of measured and predicted phases of these elements, in the same method. Most of those were relaxed by a learned potential and then loosely by DFT, which in a few left the potential's cell as it was.", "In our tests the cohesive energies of 22 transition metals missed by 0.4 eV per atom on average, and a compound carries its elements' errors in proportion.", "In our tests the cohesive energies of Th to Cm missed by up to 1 eV per atom.", "The density takes Pu's mass number as 244.", "A label such as N1 counts that element's sites, in the structure's order.", "Our list of phases has no other structure of this formula, so none was compared.", "A partly filled 5f shell has several states in r²SCAN, and a calculation can end in one that is up to 0.1 eV per atom above the lowest, with another gap and another ranking of the magnetic orders. In our tests, r²SCAN's volumes for metals with moments on plutonium ran from 6% too small to 10% too large.", "The moments on plutonium are the spins alone, without the orbital moment, which opposes the spin and is usually as large or larger. The real moments on plutonium, and their order, may be quite different, and in many such metals they vanish.", "Plutonium has no stable isotope, so this crystal is radioactive.", "r²SCAN can give a metal moments that are too large, or that the real one lacks, and can choose the wrong order."], "caution": "Some of these results are doubtful; see the notes after them.", "values": {"formation_energy_eV_per_atom": -1.596, "energy_above_hull_meV_per_atom": 14, "cohesive_energy_eV_per_atom": 5.75, "band_gap_eV": 0.0, "states_at_fermi_level_per_eV_per_atom": 0.1, "unenhanced_sommerfeld_coefficient_mJ_per_K2_per_mol_of_atoms": 0.23, "density_g_per_cm3": 8.33, "volume_Å3_per_atom": 19.57, "magnetic_order": "ferromagnetic", "kind_of_order_is_decided_in_this_method": true, "net_moment_μB_per_formula_unit": 4.0, "formation_energy_with_spin_orbit_eV_per_atom": -1.619, "band_gap_with_spin_orbit_eV": 0.0, "states_at_fermi_level_with_spin_orbit_per_eV_per_atom": 0.14, "dimensions_of_bonding": 3, "is_polar": false, "nearest_neighbours_Å": {"Zr–N": 2.11, "Pu–N": 2.23, "Zr–Te": 3.07}, "neighbours": {"Pu": "4 N (2 at 2.23, 1 at 2.28 and 1 at 2.29 Å) and 3 Te (1 at 3.24 and 2 at 3.35 Å) [1 more Te at 4.03 Å]", "Zr": "4 N (1 at 2.11, 1 at 2.14 and 2 at 2.18 Å), 3 Te (1 at 3.07 and 2 at 3.36 Å) and 2 Zr at 3.31 Å", "N1": "1 Zr at 2.14 Å and 3 Pu (2 at 2.23 and 1 at 2.29 Å)", "N2": "3 Zr (1 at 2.11 and 2 at 2.18 Å) and 1 Pu at 2.28 Å", "Te": "3 Zr (1 at 3.07 and 2 at 3.36 Å) and 3 Pu (1 at 3.24 and 2 at 3.35 Å)"}, "shortest_distances_of_other_pairs_Å": {"Pu–Zr": 3.42, "Pu–Pu": 3.54}, "lowest_mixture_of_other_formulas": [{"formula": "Zr3N4", "space_group": "Pnma", "share_of_atoms": 0.467, "formation_energy_eV_per_atom": -1.806, "structure_is_from": "the Materials Project"}, {"formula": "Pu2N2Te", "space_group": "I4/mmm", "share_of_atoms": 0.333, "formation_energy_eV_per_atom": -1.551, "structure_is_by_analogy": true}, {"formula": "PuTe2", "space_group": "P4/nmm", "share_of_atoms": 0.2, "formation_energy_eV_per_atom": -1.251, "structure_is_from": "the Materials Project"}], "energy_above_that_mixture_meV_per_atom": 14}, "structure": {"cell": {"a": 6.728, "b": 4.02, "c": 7.614, "beta": 108.07}, "sites": [["Pu", "2e", 0.1747, 0.25, 0.425], ["Zr", "2e", 0.1388, 0.25, 0.9104], ["N", "2e", 0.9755, 0.25, 0.6203], ["N", "2e", 0.9918, 0.25, 0.118], ["Te", "2e", 0.5448, 0.25, 0.2364]], "relaxed_in": "r²SCAN", "before_relaxation": {"source": "a calculated one from the Alexandria database", "space_group": "P2_1/m", "cell": {"a": 6.734, "b": 3.993, "c": 7.592, "beta": 107.43}, "sites": [["Pu", "2e", 0.1738, 0.25, 0.4252], ["Zr", "2e", 0.1411, 0.25, 0.9087], ["N", "2e", 0.974, 0.25, 0.6155], ["N", "2e", 0.9971, 0.25, 0.1231], ["Te", "2e", 0.5461, 0.25, 0.2356]]}}, "notes_on_the_results": {"notes": ["The states at the Fermi level are averaged over about 0.1 eV. Its bands overlap so little that this average may be what gives it most of them, so they and the Sommerfeld coefficient are only rough.", "Through its 4 N and 3 Te, Pu shares a face with 1 Zr, edges with 6 Pu and 3 Zr, and corners with 6 Zr. Through its 4 N and 3 Te, Zr shares a face with 1 Pu, edges with 3 Pu and 6 Zr, and corners with 6 Pu.", "The formation energy is relative to distorted δ-Pu (not its usual form, antiferromagnetic in r²SCAN, unlike the real metal), ω-Zr (lower in r²SCAN than its usual form), N₂ molecules and trigonal Te.", "It has no gap, as the valence and conduction bands overlap, by at least 0.08 eV. DFT can miss strong correlation in the 5f bands of plutonium, so the real states at the Fermi level may be quite different.", "With spin–orbit coupling any gap is at most 0.02 eV.", "Its bands, in r²SCAN, touch or overlap only slightly, and that functional can close a real gap."]}, "run_times": {"relaxation_and_ground_state": ["The learned potential PET-OMat, first guess at the structure, which DFT may not use (10 atoms): 11 s on 4 vCPUs (AMD EPYC).", "r²SCAN single point (10 atoms, 50 k-points, spin-polarised): 3.1 min on 4 vCPUs (Intel Xeon).", "r²SCAN single point, 17 runs (spin-polarised): from 34 s (10 atoms, 256 k-points, light settings) to 18 min (20 atoms, 288 k-points) on 16 vCPUs, summing to 45 min.", "r²SCAN single point, 2 runs (40 atoms, spin-polarised): 25 min (64 k-points, light settings) and 39 min (144 k-points) on 32 vCPUs.", "r²SCAN relaxation, with its SCF unconverged, 3 runs (spin-polarised): from 1.7 min (10 atoms, 210 k-points) to 4.5 min (40 atoms, 24 k-points) on 16 vCPUs (Intel Xeon), summing to 8.8 min.", "r²SCAN relaxation, 2 runs (spin-polarised): 17 min (10 atoms, 210 k-points, 9 steps) and 22 min (20 atoms, 48 k-points, 10 steps) on 16 vCPUs (Intel Xeon).", "r²SCAN relaxation (40 atoms, 24 k-points, spin-polarised, 11 steps): 73 min on 32 vCPUs (Intel Xeon).", "r²SCAN single point, with its SCF unconverged, 2 runs (40 atoms, spin-polarised): 16 min (64 k-points, light settings) and 36 min (144 k-points) on 16 vCPUs (Intel Xeon).", "r²SCAN single point with band energies, 5 runs (10 atoms, 576 k-points, spin-polarised): from 1.7 min (bands at 22 k-points) to 3.1 min (bands at 33 k-points) on 16 vCPUs (Intel Xeon), summing to 11 min.", "r²SCAN single point with density of states (10 atoms, 96 k-points, 768-point k-mesh for the density of states, spin-polarised): 36 s on 16 vCPUs (Intel Xeon).", "r²SCAN+SOC single point with density of states (10 atoms, 96 k-points, 768-point k-mesh for the density of states): 4.2 min on 16 vCPUs (Intel Xeon).", "r²SCAN+SOC single point with band energies (10 atoms, 96 k-points, bands at 23 k-points): 3.7 min on 16 vCPUs (Intel Xeon).", "Together these used 117 vCPU-hours."]}}